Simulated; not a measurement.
{"formula": "CaIr2Zn3", "space_group": "P6/mmm", "property": "Mössbauer parameters", "of": {"nucleus": "193Ir"}, "method": {"name": "r²SCAN", "program": "dft", "known_error": "These runs use's own PAW data, which differ from the ground state's."}, "notes": ["Spin–orbit coupling is left out, which can move the gradients at and beside Ir. In our tests it moved some heavy elements' by next to nothing, and Bi's in Bi₂Se₃ by over half."], "caution": "The crystal's structure or ground state is in some doubt; see the notes after the results.", "values": {"sites": {"Ir": {"isomer_shift_mm_per_s": -0.04, "quadrupole_splitting_mm_per_s": -3.17, "Vzz_1e21_V_per_m2": -19.1, "asymmetry": 0.68, "Vzz_axis": "at right angles to c"}}}, "structure": {"cell": {"a": 9.284, "c": 4.125}, "sites": [["Ca", "1a", 0, 0, 0], ["Ca", "2d", "1/3", "2/3", 0.5], ["Ir", "6l", 0.1812, 0.3624, 0], ["Zn", "3f", 0.5, 0, 0], ["Zn", "6k", 0.2949, 0, 0.5]], "relaxed_in": "r²SCAN", "starting_structure": "a guess, made by putting other elements into another crystal's structure, and relaxing or resizing it with learned potentials"}, "ground_state": {"method": "r²SCAN", "program": "dft", "energy_above_hull_meV_per_atom": 0, "magnetic_order": "none"}, "notes_on_the_results": {"notes": ["The parameters are for atoms at rest. Velocities are for the γ ray of 73 keV. The splitting has the sign of eQVzz, for the ground level's tabulated quadrupole moment Q of +751 mb (Stone, IAEA, INDC(NDS)-0833, 2021).", "By Löwdin's projections in the DFT code, Ir's d orbitals hold 8.53 electrons, and dxy + dx²−y² − (dxz + dyz)/2 − dz² is +0.19, with z along the axis of Vzz. These counts move charge from anions to cations, so they compare only between sites with like neighbours, and to about 0.03 electron. A positive imbalance makes Vzz more positive, but uneven p orbitals, which aren't counted, often outweigh it.", "The isomer shift is against Ir metal, from the density at the nucleus by a straight line that is fitted to the measured shifts of 7 sites. So few sites make the known error itself unsure, and five of them are complex ions, which we calculated in salts of our own choice.", "The remaining notes are on the crystal's structure and ground state.", "Learned potentials relaxed some other structures of this formula and put them higher, and DFT didn't calculate them, so one may still be lower."]}, "run_times": {"this_property": ["r²SCAN single point with electric field gradients (18 atoms, 784 k-points): 2.2 min on 4 vCPUs (Intel Xeon).", "r²SCAN single point with electric field gradients on a coarser k-mesh as a check (18 atoms, 324 k-points): 64 s on 4 vCPUs (Intel Xeon).", "r²SCAN single point (18 atoms, 324 k-points): 1.8 min on 4 vCPUs (Intel Xeon).", "Together these used 20 vCPU-minutes."]}}